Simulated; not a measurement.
{"material": "amorphous SiO₂/largely crystalline HfO₂ with an oxide layer of 75% Pb and 25% Sm", "family": "dipole layers between amorphous silica and largely crystalline hafnia", "design": {"dopant": "Pb", "codopant": "Sm", "share": 25}, "added_cations_1e14_per_cm2": {"Pb": 5.44, "Sm": 1.81}, "method": "Learned potentials made this structure. NEP89 quenched the two films, and PET-MAD relaxed them, and then, with every mass set to 25 u, melted the middle of the stack at 5000 K, held it at 3200 K for 4.5 ps, cooled it to 1400 K in 9 ps and then to 100 K, and relaxed it. r²SCAN in our DFT code at 500 eV (PAW, Γ point, dipole correction) then relaxed it for up to 12 steps, towards 0.12 eV/Å. Atoms tagged 0 stayed where the potentials put them, and those tagged 2 moved as one body. The undoped stacks' and crystalline oxides' values were calculated beforehand in our DFT code, with the same PAW files. A threshold shift is the vacuum step of a blank, which is the same stack with a layer of HfO₂, less this stack's. The learned potential is poor for open 4f shells, so it melted Y in place of Sm, and only the DFT relaxation tells the two apart. There Sm is trivalent, with its 4f electrons held in the core, so their levels are left out of the gap.", "check_against_measurements": "This method missed its check: for six elements, differences between mean shifts were 0.32 V off, where 0.25 was allowed and predicting no change gives 0.44. That supports a large change's direction, and not its size. The other quantities are unchecked. No measured shift was compared for Pb. No measured shift was compared for Sm.", "limits": "There is no silicon channel, gate metal or fixed charge, and the layer was put at the interface by hand. The potentials have no explicit long-range electrostatics. PET-MAD's energies favour large dipoles more than r²SCAN's do, so it probably exaggerates differences between layers. The slab's free faces can set its gap. The melt's height is fixed by an assumed volume for each oxide, which the added thickness mostly repeats.", "note": "This is one small glass. Its step scatters from glass to glass by 0.6 to 1.2 V, depending on the layer, so only the mean of many is a prediction. A state's shares are as our DFT code divides it among the atoms, and another division would give other shares.", "caution": "Some of these results are doubtful; see the notes after them.", "zero_of_the_shifts": "The blank only adds HfO₂ to HfO₂, which should shift nothing, yet its vacuum step lies 0.26 ± 0.05 V from that of the stack with no layer, for an unknown cause. So the zero of these shifts is unsure by about that much, and those from the blank were mostly more negative than the measured ones.", "threshold_shift_of_all_cells_V": {"mean": -0.701, "standard_error": 0.072, "cells": 126, "mean_from_the_stack_with_no_layer": -0.436}, "r2SCAN": {"vacuum_step_hafnia_less_silica_eV": 0.857, "slab_gap_eV": 1.762, "highest_filled_state_shares": {"Si": 0.0, "O": 0.83, "Hf": 0.04, "Pb": 0.13, "Sm": 0.0}, "lowest_empty_state_shares": {"Si": 0.52, "O": 0.47, "Hf": 0.0, "Pb": 0.0, "Sm": 0.0}, "threshold_shift_V": -2.105, "largest_force_left_eV_per_angstrom": 0.231, "dopants": {"Pb": {"effective_coordination_number": 3.45, "oxygen_bond_angstrom": 2.345, "share_of_its_oxygens_on_Si": 0.26, "share_of_its_oxygens_on_Hf": 0.74}, "Sm": {"effective_coordination_number": 5.74, "oxygen_bond_angstrom": 2.363, "share_of_its_oxygens_on_Si": 0.45, "share_of_its_oxygens_on_Hf": 0.55}}, "Si_O_Si_bridges": 43, "oxygens_on_one_Si": 9, "O_O_bonds": 0}, "structure_from_the_learned_potentials": {"cell_angstrom": [10.5, 10.5, 30.0], "elements": "Si O O O O O O Si O Si O O Si O Si Si O O O O O O O Si O Si Si Si O Si O O Si O Si O O O Si Si O O O O O O Si Si O O O O O O Si Si O O O O O Si Si O O O O Si O Si O Si Hf O O Hf O O Hf Hf Hf O O Hf O O Hf O O O O O O Hf Hf O O Hf O O O O O O O O Hf O O Hf O O Hf Hf O O Hf O O O O O O Hf O Hf O O O Hf O O O Hf Hf Hf Hf O O O O O Hf Hf O O O Pb O Pb Sm Sm Pb O Pb O Pb O Pb O O", "tags": "11101010101011101001100101010110001111101001011000011100110100110100000121111222111222112121221211121112111222122122121122212111121221212121222211111111111111111", "positions_angstrom": [[7.428, 3.78, 12.068], [4.133, 2.225, 14.709], [2.274, 6.318, 15.1], [4.388, 4.452, 6.368], [1.227, 5.586, 12.643], [7.135, 4.186, 6.3], [2.224, 3.937, 14.357], [8.097, 5.47, 6.676], [7.331, 2.147, 12.19], [2.338, 1.19, 6.112], [6.314, 1.084, 10.113], [5.652, 2.505, 7.745], [5.333, 7.402, 9.931], [6.924, 6.789, 10.084], [2.019, 7.725, 15.938], [0.326, 8.301, 8.737], [2.012, 8.861, 14.764], [5.387, 7.601, 8.345], [7.51, 8.94, 7.279], [6.725, 9.878, 12.304], [6.07, 7.272, 12.744], [2.685, 3.723, 8.08], [7.8, 0.941, 7.869], [1.749, 1.61, 11.485], [9.202, 10.196, 5.723], [6.4, 0.888, 11.742], [0.176, 9.542, 6.055], [2.408, 5.409, 13.743], [9.549, 5.746, 5.975], [3.763, 1.715, 13.254], [3.326, 7.688, 16.917], [5.148, 8.707, 6.083], [6.307, 1.23, 8.517], [0.181, 9.492, 7.669], [2.809, 9.197, 10.567], [6.043, 4.585, 12.445], [9.883, 8.114, 10.009], [4.595, 6.23, 10.804], [7.317, 5.333, 9.403], [5.132, 10.328, 6.34], [8.57, 4.188, 13.111], [1.743, 5.409, 6.14], [5.978, 4.854, 8.582], [3.912, 5.776, 13.267], [0.517, 6.892, 7.947], [2.519, 0.341, 10.655], [5.185, 5.962, 12.312], [0.481, 6.482, 6.373], [0.49, 7.967, 5.587], [2.345, 2.781, 5.654], [3.814, 0.568, 5.794], [4.387, 8.736, 10.405], [1.866, 8.576, 9.429], [0.664, 7.457, 16.712], [2.765, 4.144, 6.51], [6.256, 7.944, 7.015], [7.756, 4.258, 10.536], [4.438, 9.076, 13.6], [8.501, 5.274, 8.251], [4.978, 1.172, 12.393], [6.557, 0.323, 5.677], [7.849, 10.387, 6.608], [6.058, 8.792, 13.429], [2.269, 8.718, 12.097], [1.267, 0.123, 5.482], [1.408, 2.519, 10.099], [5.297, 0.058, 7.965], [2.272, 2.344, 8.825], [1.971, 1.234, 7.696], [5.749, 4.013, 7.191], [7.004, 6.656, 6.396], [2.879, 9.376, 13.516], [9.983, 2.305, 24.082], [4.361, 2.384, 18.861], [7.084, 7.584, 20.783], [0.432, 5.788, 20.342], [9.863, 0.599, 20.814], [3.585, 4.054, 24.509], [2.143, 7.553, 22.987], [4.734, 5.802, 24.075], [3.191, 4.049, 19.247], [4.44, 9.313, 18.711], [1.869, 7.544, 20.844], [9.981, 5.805, 24.091], [5.983, 5.803, 22.49], [6.025, 0.552, 24.456], [0.51, 2.307, 20.373], [1.883, 4.033, 20.839], [8.833, 7.556, 24.518], [6.712, 8.839, 14.863], [8.837, 0.561, 24.517], [1.847, 2.386, 18.811], [8.834, 4.053, 24.512], [4.732, 9.3, 24.081], [0.477, 9.321, 20.343], [0.733, 9.298, 22.506], [7.163, 4.065, 20.82], [8.347, 3.998, 19.008], [2.91, 2.568, 12.144], [0.776, 4.056, 24.455], [9.831, 4.008, 20.543], [1.886, 5.821, 18.897], [9.837, 5.408, 18.498], [3.261, 9.301, 22.693], [8.371, 3.672, 16.827], [4.639, 0.54, 20.551], [3.127, 7.633, 19.171], [8.512, 2.306, 22.693], [0.777, 0.555, 24.455], [7.398, 7.555, 22.984], [3.184, 0.76, 17.001], [3.585, 7.553, 24.508], [9.984, 9.304, 24.093], [5.896, 5.854, 20.323], [8.511, 9.307, 22.706], [3.257, 5.803, 22.692], [8.414, 0.579, 19.396], [0.74, 2.304, 22.5], [4.392, 5.833, 18.737], [7.119, 0.5, 20.932], [0.731, 5.808, 22.504], [3.264, 2.302, 22.699], [6.026, 4.06, 24.456], [5.728, 2.336, 20.394], [3.586, 0.551, 24.512], [3.154, 0.6, 19.103], [2.956, 4.155, 17.049], [7.142, 2.216, 18.948], [1.894, 0.63, 20.798], [7.399, 0.556, 22.989], [9.718, 9.686, 18.726], [8.51, 5.806, 22.703], [6.025, 7.549, 24.451], [5.808, 9.276, 20.348], [7.396, 4.056, 22.984], [2.644, 2.412, 16.101], [4.732, 2.303, 24.088], [1.945, 9.334, 18.963], [5.986, 2.309, 22.505], [9.66, 2.157, 18.71], [0.775, 7.555, 24.465], [5.986, 9.299, 22.498], [2.147, 4.053, 22.983], [2.148, 0.552, 22.985], [2.673, 0.478, 13.457], [7.056, 5.54, 18.694], [9.912, 7.528, 20.229], [10.389, 7.491, 12.095], [0.667, 2.455, 15.706], [5.526, 10.039, 16.791], [0.176, 3.532, 13.623], [0.763, 5.227, 16.886], [4.632, 5.745, 16.569], [0.414, 1.672, 12.308], [8.022, 5.236, 15.302], [7.012, 9.684, 18.675], [8.675, 7.68, 18.31], [4.588, 7.571, 20.546], [9.251, 1.693, 16.504], [10.114, 5.106, 15.076], [4.652, 4.138, 20.643]]}, "structure_after_r2SCAN": {"cell_angstrom": [10.5, 10.5, 30.0], "elements": "Si O O O O O O Si O Si O O Si O Si Si O O O O O O O Si O Si Si Si O Si O O Si O Si O O O Si Si O O O O O O Si Si O O O O O O Si Si O O O O O Si Si O O O O Si O Si O Si Hf O O Hf O O Hf Hf Hf O O Hf O O Hf O O O O O O Hf Hf O O Hf O O O O O O O O Hf O O Hf O O Hf Hf O O Hf O O O O O O Hf O Hf O O O Hf O O O Hf Hf Hf Hf O O O O O Hf Hf O O O Pb O Pb Sm Sm Pb O Pb O Pb O Pb O O", "tags": "11101010101011101001100101010110001111101001011000011100110100110100000121111222111222112121221211121112111222122122121122212111121221212121222211111111111111111", "positions_angstrom": [[7.368, 3.94, 12.016], [3.845, 2.724, 14.638], [2.207, 7.119, 14.704], [4.388, 4.452, 6.368], [1.349, 6.079, 12.352], [7.135, 4.186, 6.3], [2.1, 4.558, 14.264], [8.097, 5.47, 6.676], [7.478, 2.309, 12.034], [2.338, 1.19, 6.112], [6.226, 1.21, 10.105], [5.652, 2.505, 7.745], [5.322, 7.526, 9.928], [6.9, 6.855, 10.054], [1.857, 8.451, 15.608], [0.326, 8.301, 8.737], [1.886, 9.618, 14.445], [5.387, 7.601, 8.345], [7.51, 8.94, 7.279], [6.656, 10.12, 12.252], [5.943, 7.541, 12.405], [2.685, 3.723, 8.08], [7.8, 0.941, 7.869], [1.862, 1.948, 11.457], [9.202, 10.196, 5.723], [6.408, 1.13, 11.73], [0.176, 9.542, 6.055], [2.392, 5.974, 13.592], [9.549, 5.746, 5.975], [3.79, 2.273, 13.138], [3.117, 8.595, 16.63], [5.148, 8.707, 6.083], [6.307, 1.23, 8.517], [0.181, 9.492, 7.669], [2.878, 9.498, 10.306], [5.943, 4.73, 12.267], [9.942, 8.151, 10.033], [4.481, 6.352, 10.677], [7.306, 5.409, 9.382], [5.132, 10.328, 6.34], [8.354, 4.394, 13.176], [1.743, 5.409, 6.14], [5.978, 4.854, 8.582], [3.969, 6.055, 13.255], [0.517, 6.892, 7.947], [2.702, 0.749, 10.267], [5.118, 6.133, 12.166], [0.481, 6.482, 6.373], [0.49, 7.967, 5.587], [2.345, 2.781, 5.654], [3.814, 0.568, 5.794], [4.437, 8.931, 10.281], [1.918, 8.752, 9.275], [0.462, 8.219, 16.294], [2.765, 4.144, 6.51], [6.256, 7.944, 7.015], [7.828, 4.403, 10.528], [4.386, 9.432, 13.446], [8.501, 5.274, 8.251], [5.144, 1.695, 12.536], [6.557, 0.323, 5.677], [7.849, 10.387, 6.608], [5.979, 8.976, 13.284], [2.291, 9.181, 11.832], [1.267, 0.123, 5.482], [1.36, 2.736, 10.032], [5.297, 0.058, 7.965], [2.272, 2.344, 8.825], [1.971, 1.234, 7.696], [5.749, 4.013, 7.191], [7.004, 6.656, 6.396], [2.869, 9.854, 13.213], [9.511, 3.281, 23.782], [3.89, 3.319, 18.56], [6.622, 8.532, 20.396], [-0.046, 6.792, 20.065], [9.368, 1.587, 20.492], [3.113, 5.03, 24.208], [1.67, 8.529, 22.687], [4.261, 6.778, 23.774], [2.724, 5.008, 18.974], [3.927, 10.242, 18.514], [1.382, 8.478, 20.546], [9.509, 6.781, 23.79], [5.511, 6.779, 22.19], [5.553, 1.528, 24.156], [0.046, 3.271, 20.069], [1.404, 4.961, 20.53], [8.361, 8.532, 24.217], [6.648, 8.772, 14.681], [8.364, 1.537, 24.216], [1.388, 3.329, 18.41], [8.362, 5.029, 24.212], [4.26, 10.276, 23.78], [-0.032, 10.294, 20.048], [0.26, 10.274, 22.205], [6.713, 5.066, 20.502], [7.917, 4.984, 18.726], [3.015, 3.065, 11.929], [0.304, 5.032, 24.155], [9.364, 4.967, 20.243], [1.392, 6.741, 18.602], [9.306, 6.498, 18.292], [2.788, 10.277, 22.393], [8.416, 4.835, 16.496], [4.167, 1.513, 20.295], [2.639, 8.552, 18.925], [8.04, 3.282, 22.393], [0.304, 1.531, 24.155], [6.926, 8.531, 22.683], [2.815, 1.519, 16.794], [3.112, 8.529, 24.207], [9.512, 10.28, 23.792], [5.398, 6.8, 20.059], [8.039, 10.283, 22.406], [2.785, 6.779, 22.391], [7.917, 1.562, 19.067], [0.267, 3.28, 22.199], [3.894, 6.797, 18.552], [6.648, 1.506, 20.616], [0.259, 6.784, 22.203], [2.791, 3.278, 22.398], [5.554, 5.036, 24.155], [5.276, 3.297, 20.084], [3.113, 1.527, 24.211], [2.691, 1.519, 18.89], [2.66, 5.103, 16.813], [6.684, 3.235, 18.586], [1.404, 1.621, 20.498], [6.927, 1.532, 22.688], [9.211, 10.654, 18.416], [8.038, 6.782, 22.402], [5.552, 8.525, 24.151], [5.331, 10.243, 20.083], [6.924, 5.032, 22.683], [2.332, 3.293, 16.042], [4.26, 3.279, 23.787], [1.452, 10.27, 18.694], [5.514, 3.285, 22.204], [9.194, 3.141, 18.401], [0.303, 8.531, 24.165], [5.514, 10.275, 22.198], [1.675, 5.029, 22.682], [1.676, 1.528, 22.684], [2.745, 0.953, 12.895], [6.444, 6.379, 18.289], [9.418, 8.532, 20.004], [10.411, 7.848, 12.3], [0.359, 3.352, 15.535], [4.744, 10.701, 16.516], [0.109, 4.093, 13.296], [0.194, 5.997, 16.582], [4.639, 6.562, 16.521], [0.515, 2.063, 12.284], [7.77, 6.117, 14.742], [6.469, 10.696, 18.392], [8.047, 8.67, 18.141], [4.101, 8.53, 20.31], [8.863, 2.68, 16.212], [9.919, 6.191, 14.383], [4.186, 5.065, 20.37]]}, "notes_on_the_results": {"known_limit": "Where our DFT code holds a lanthanide's 4f shell in the core, it uses pslibrary's PAW files with an added f projector. That projector was set by agreement with VASP, so a repeat in VASP isn't wholly independent. "}, "run_times": ["melt and quench of 2 cells with the learned potential PET-MAD, 64 runs (161 atoms): 2,015 to 6,331 s each on 4 vCPUs (AMD EPYC, Intel Xeon).", "r²SCAN relaxation in our DFT code, 127 runs (161 atoms): 126 to 974 s each on 16 vCPUs (AMD EPYC, Intel Xeon).", "HSE06 single point in our DFT code, 4 runs (161 atoms): 677 to 1,255 s each on 16 vCPUs (AMD EPYC, Intel Xeon)."]}